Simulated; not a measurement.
{"formula": "YRh5SnP2", "space_group": "P4/mmm", "property": "optical response and colour of a metal", "method": {"name": "r²SCAN", "program": "dft", "known_error": "In our tests on 21 metals, its reflectance near 633 nm missed the measured one by 4 percentage points in the median, but by 19 to 28 in copper, TiN and AuAl₂, and in an earlier test by 38 in VN."}, "notes": ["The spectrum is that of independent particles, without local fields or spin–orbit coupling. The free electrons' damping isn't calculated, but taken as 0.1 eV. The transitions between bands are smeared by 0.1 eV, and their lifetimes, which would smooth peaks and dips, are left out.", "A reflectance is a flat surface's at normal incidence, and the colour is that of its mirror reflection in daylight. They and ε are means over polarisations. The film is free-standing and has that mean ε, and the sunlight is AM1.5G. The sphere is far smaller than the wavelength, and a value for a range is a mean over photon energy.", "The lowest plasmon is taken as the first energy at which ε₁ rises through zero with an ε₂ under 2, or under 5 if that zero is sharp. The strongest peak of energy loss can lie far higher. Over 8 eV ε₁ often grazes zero, so the plasmon can be many eV wide, and another zero could have counted. Its energy hasn't been tested against measurement."], "structure": {"cell": {"a": 4.017, "c": 8.589}, "sites": [["Y", "1a", 0, 0, 0], ["Rh", "1d", 0.5, 0.5, 0.5], ["Rh", "4i", 0, 0.5, 0.2655], ["Sn", "1b", 0, 0, 0.5], ["P", "2h", 0.5, 0.5, 0.1378]], "relaxed_in": "r²SCAN", "starting_structure": "a calculated one from the Alexandria database"}, "values": {"unscreened_plasma_energy_of_free_electrons_eV": 2.04, "least_unscreened_plasma_energy_over_polarisations_eV": 1.18, "polarisation_of_plasmon_and_onset": "across c", "lowest_plasmon_eV": 20.36, "interband_onset_eV": null, "reflectance_percent": {"450 nm": 51, "550 nm": 66, "633 nm": 67, "650 nm": 67}, "permittivity_at_633_nm": {"ε1": -6.5, "ε2": 32}, "interband_ε2": {"0.5 eV": 55, "0.75 eV": 28, "1 eV": 33, "1.25 eV": 45, "1.5 eV": 60, "2 eV": 32, "3 eV": 13, "5 eV": 7.6}, "plasmonic_quality_−ε1/ε2_at_633_nm": 0.2, "colour_CIELAB": {"L*": 85, "a*": -3, "b*": 11, "C*": 11}, "sunlight_absorbed_by_an_opaque_piece_percent": 38, "daylight_through_a_10_nm_film_percent": 18, "width_of_hyperbolic_range_eV": 0.0, "absorption_of_a_small_sphere_in_water_um2_per_um3": {"400 to 700 nm": 15, "700 to 1350 nm": 2.2}, "mean_interband_ε2_from_800_to_2500_nm": 42}, "ground_state": {"method": "r²SCAN", "program": "dft", "energy_above_hull_meV_per_atom": 0, "magnetic_order": "none"}, "notes_on_the_results": {"notes": ["The free electrons' plasma energy is 2.04 eV (2.4 across c and 1.2 along c). The plasmon is given for light polarised across c, where the crystal conducts best. That polarisation's ε₁ first rises through zero at 0.24 eV, but with an ε₂ of 51 that is too damped to count as a plasmon. The lowest zero that is sharp, or has little loss, is the plasmon at 20.36 eV.", "Up to 8 eV, the mean ε₂ of the transitions between bands has local peaks of 56 at 0.5 eV and 60 at 1.5 eV. For light polarised across c, the ε₂ of the transitions between bands is already over 1 at 0.3 eV, the lowest energy that is looked at, so no onset is given. A clear window, in which it stays under 1 just above the plasmon, is looked for only where the plasmon lies under 5 eV.", "At 633 nm, by axis, ε is −13 + 27i across c and 5.8 + 43i along c. Depending on the polarisation, it reflects 68% across c and 64% along c, a contrast of 4 points.", "The absorption of a small sphere of it in water has no strong, clear peak between 0.5 and 5 eV, but rises to 48 μm² per μm³ by 5 eV. The sphere's plasmon needs ε₁ near −3.5 and a small ε₂.", "From 5.98 eV to 7.20 eV, ε₁ is negative for one polarisation and positive for another, and that is the widest of several such stretches. But to count as hyperbolic it has to be larger in size than ε₂ in both, and no such range is 0.05 eV wide. Within that stretch it comes nearest at 6.84 eV, where ε is 2.1 + 6.5i across c and −1.0 + 7.0i along c."]}, "run_times": {"this_property": ["r²SCAN single point with independent-particle optics (9 atoms, 432 k-points, 134 bands, k·p interpolation between the k-points): 42 s on 4 vCPUs (AMD EPYC)."]}}